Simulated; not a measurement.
{"formula": "Ce3Pt4", "space_group": "R-3", "property": "orbital make-up of the electronic states", "method": {"name": "r²SCAN, with Löwdin's projections of the states", "program": "our DFT code", "known_error": "In our tests on 61 crystals, our DFT code and VASP agreed within 0.05 eV on a centre and 1 point on a share nine times in ten, but another choice of orbitals often changes a share by 10 to 60% of itself, and typically moves a centre by 0.1 eV, or by 0.3 for an early metal's d and 0.7 for a metal's p."}, "notes": ["Our DFT code projects the states on free atoms' orbitals, made orthogonal by Löwdin's method, and our own script averages over energy, so counts and shares are approximate.", "A shell's centre is the mean energy of the middle 80% of its filled states, over all its element's atoms, and its marks are the means around their 10% and 90% points. Its count includes its share of the bonds, so a formally empty shell has one too.", "Energies are from the Fermi level, and states are counted down to −12 eV, or −17 for Ce 5d. A shell may have gaps between its marks, so its centre is a mean and needn't be a level. Weight in a distant band can pull a mark far out, and the centre too.", "Densities of states are of both spins, and are converged to about 5%, except beside narrow peaks and in dips. Those at the Fermi level are averaged over about 0.1 eV, so beside a steep edge they take in its tail.", "The rest of the states lies in shells that aren't named, such as most elements' outer s, or in no orbital, as between the atoms. Most metals' empty p shells aren't projected on, so their neighbours' counts and shares take in part of that weight.", "The d shell of Ce is wide enough to take in part of the neighbours' states, so its weight in the filled states and at the Fermi level can be too high.", "These states are calculated without spin–orbit coupling, which would split Ce 4f and Pt 5d.", "The remaining notes are on the crystal's structure and ground state.", "r²SCAN leaves the 4f electron of trivalent Ce at the Fermi level, which can make an insulator a metal. A partly filled 4f shell has several states in r²SCAN, and a calculation can end in one that is up to 0.1 eV per atom above the lowest.", "r²SCAN can give a metal moments that are too large, or that the real one lacks, and can choose the wrong order."], "caution": "The crystal's structure or ground state is in some doubt; see the notes after the results.", "structure": {"cell": {"a": 13.697, "c": 5.741}, "sites": [["Ce", "18f", 0.0437, 0.2095, 0.241], ["Pt", "3a", 0, 0, 0], ["Pt", "3b", 0, 0, 0.5], ["Pt", "18f", 0.0565, 0.2776, 0.7212]], "relaxed_in": "r²SCAN", "starting_structure": "a calculated one from the Materials Project"}, "values": {"filled_shells": {"Ce 5d": {"electrons_per_atom": 2.1, "centre_eV": -3.14, "lower_mark_eV": -5.0, "upper_mark_eV": -0.5}, "Ce 4f": {"electrons_per_atom": 1.2, "centre_eV": -0.54, "lower_mark_eV": -3.1, "upper_mark_eV": -0.1}, "Pt 5d": {"electrons_per_atom": 8.9, "centre_eV": -3.34, "lower_mark_eV": -4.6, "upper_mark_eV": -2.0}}, "states_at_the_fermi_level_per_eV_per_atom": 1.3, "mean_states_per_eV_per_atom_in_ranges_from_the_fermi_level": {"−1.5 to 0 eV": 0.59, "−0.3 to 0 eV": 1.55, "0 to 0.3 eV": 1.02, "0 to 1.5 eV": 2.52}, "shares_at_the_fermi_level_percent": {"Ce 4f": 63, "Ce 5d": 22, "Pt 5d": 6, "the rest": 9}, "states_at_the_fermi_level_per_eV_per_atom_of_its_element": {"Ce 5d": 0.67, "Ce 4f": 1.91, "Pt 5d": 0.13}}, "ground_state": {"method": "r²SCAN", "program": "our DFT code", "energy_above_hull_meV_per_atom": 4, "magnetic_order": "ferromagnetic", "kind_of_order_is_decided_in_this_method": false}, "notes_on_the_results": {"notes": ["Within 1.5 eV of the Fermi level the density of states, per eV and atom and averaged over about 0.1 eV, is highest (6.70) at the upper end of that range. Within 1.5 eV of the Fermi level it is lowest (0.21) at −0.80 eV.", "The remaining notes are on the crystal's structure and ground state.", "The magnetic order is undecided, since the lowest states are too close to rank with confidence."]}, "run_times": {"this_property": ["Our DFT code, r²SCAN single point with density of states, with its SCF unconverged (14 atoms, 7×7×7 k-mesh, 13×13×13 k-mesh for the density of states, spin-polarised): 7.4 min on 16 vCPUs (AMD EPYC).", "Our DFT code, r²SCAN single point with density of states (14 atoms, 7×7×7 k-mesh, 13×13×13 k-mesh for the density of states, spin-polarised): 7.8 min on 32 vCPUs (AMD EPYC).", "Together these used 6.2 vCPU-hours."]}}